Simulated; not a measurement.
{"formula": "RbUTaS6", "space_group": "P312", "property": "band gap", "method": {"name": "HSE06, without phonons or spin–orbit coupling, but for the values that name the coupling", "program": "dft", "known_error": "In our three tests on gaps that end in an empty f level, HSE06 without spin–orbit coupling lay 0 to 1.1 eV above the measured optical gap."}, "notes": ["HSE06's band edges were sought on its k-mesh, at points where the ground state's bands lie at or near their edges, and where its own levels pointed to a narrower gap. So a place that symmetry doesn't fix is usually taken from those bands, and is only rough.", "The change that spin–orbit coupling makes to the gap is from HSE06 made self-consistent with it.", "Coordinates of k are in the reciprocal axes of the conventional cell."], "structure": {"cell": {"a": 6.466, "c": 7.308}, "sites": [["Rb", "1a", 0, 0, 0], ["U", "1d", "1/3", "2/3", 0.5], ["Ta", "1f", "2/3", "1/3", 0.5], ["S", "6l", 0.3853, 0.0119, 0.3019]], "relaxed_in": "r²SCAN+rVV10", "starting_structure": "a calculated one from the Alexandria database"}, "values": {"band_gap_eV": 1.82, "gap_type": "indirect", "valence_top_at": "near k = (0.66, −0.33, 0.02)", "conduction_bottom_at": "M", "least_direct_gap_eV": 1.88, "least_direct_gap_at": "K", "band_gap_with_spin_orbit_eV": 1.62, "gap_type_with_spin_orbit": "direct, or nearly so", "least_direct_gap_with_spin_orbit_eV": 1.62}, "ground_state": {"method": "r²SCAN+rVV10", "program": "dft", "energy_above_hull_meV_per_atom": 97, "band_gap_eV": 1.24, "band_gap_with_spin_orbit_eV": 0.97, "magnetic_order": "none"}, "run_times": {"this_property": ["HSE06 single point with band energies, 2 runs (9 atoms): 61 s (3×3×3 k-mesh, bands at 3 k-points) and 1.9 min (81 k-points, bands at 5 k-points) on 16 vCPUs (Intel Xeon).", "HSE06+SOC single point with band energies (9 atoms, 3×3×3 k-mesh, bands at 3 k-points): 5.3 min on 16 vCPUs (Intel Xeon).", "Together these used 2.2 vCPU-hours."]}}